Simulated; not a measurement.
{"formula": "Ba3In8Sn3", "space_group": "Immm", "property": "electric field gradients and quadrupole couplings", "method": {"name": "r²SCAN", "program": "dft", "known_error": "In our tests on 74 crystals, 83 quadrupole couplings of various elements lay typically 10% from the measured ones, and within 25% four times in five, though small ones can be far off."}, "notes": ["The gradients are for atoms at rest. Vzz is the tensor's principal value of largest size. A coupling is the size of eQVzz/h, for the isotope's tabulated quadrupole moment Q (Stone, IAEA, INDC(NDS)-0833, 2021). A site's number counts its element's sites in the structure's order.", "Spin–orbit coupling is left out, which can move the gradients at and beside In and Sn. In our tests it moved some heavy elements' by next to nothing, and Bi's in Bi₂Se₃ by over half.", "At Ba1, Ba2, Sn1 and Sn2, a coarser mesh of k-points may change the gradient by up to a quarter, or by 0.04 × 10²¹ V/m² where it is small.", "The remaining notes are on the crystal's structure and ground state.", "r²SCAN puts grey tin, the reference for Sn, about 0.1 eV per atom too far below white tin, the metal (against the real difference in Mehl et al., arXiv:2010.07168). So a metal's formation energy can be about 0.1 eV too high for each Sn atom, as our fit to measured intermetallics also finds, with a wide scatter. That changes its energy above the hull only where elemental Sn is a competing phase."], "caution": "Some of these results are doubtful; see the notes after them.", "values": {"sites": {"Ba1": {"Vzz_1e21_V_per_m2": -2.6, "asymmetry": 0.18, "isotope": "137Ba", "quadrupole_coupling_size_MHz": 14.8, "highest_NQR_line_MHz": 7.46}, "Ba2": {"Vzz_1e21_V_per_m2": 2.7, "asymmetry": 0.49, "isotope": "137Ba", "quadrupole_coupling_size_MHz": 15.4, "highest_NQR_line_MHz": 8.0}, "In1": {"Vzz_1e21_V_per_m2": -7.99, "asymmetry": 0.59, "Vzz_axis": "at 59° to its shortest bond (to In)", "isotope": "115In", "quadrupole_coupling_size_MHz": 149, "highest_NQR_line_MHz": 24.1}, "In2": {"Vzz_1e21_V_per_m2": 3.63, "asymmetry": 0.19, "Vzz_axis": "towards a neighbouring Sn", "isotope": "115In", "quadrupole_coupling_size_MHz": 67.7, "highest_NQR_line_MHz": 11.2}, "Sn1": {"Vzz_1e21_V_per_m2": -14.9, "asymmetry": 0.99}, "Sn2": {"Vzz_1e21_V_per_m2": -10.9, "asymmetry": 0.62}}}, "structure": {"cell": {"a": 5.052, "b": 11.381, "c": 14.804}, "sites": [["Ba", "2a", 0, 0, 0], ["Ba", "4i", 0, 0, 0.3189], ["In", "8l", 0, 0.2695, 0.1479], ["In", "8l", 0, 0.372, 0.3358], ["Sn", "2d", 0.5, 0, 0.5], ["Sn", "4h", 0, 0.2144, 0.5]], "relaxed_in": "r²SCAN", "starting_structure": "a calculated one from the Alexandria database"}, "ground_state": {"method": "r²SCAN", "program": "dft", "energy_above_hull_meV_per_atom": 55, "magnetic_order": "none"}, "notes_on_the_results": {"notes": ["By Löwdin's projections, In1's p orbital along the axis of Vzz holds 0.72 electrons, and the two across it 0.60 each on average; In2's p orbital along the axis of Vzz holds 0.66 electrons, and the two across it 0.72 each on average. These counts move charge from anions to cations, so they compare only between sites with like neighbours, and to about 0.03 electron. In our tests an imbalance of under 0.2 electron followed the gradient poorly.", "Where the asymmetry is near 1, Vzz's sign and axis say little."]}, "run_times": {"this_property": ["r²SCAN single point with electric field gradients, 2 runs (14 atoms): 14 s (432 k-points) and 19 s (288 k-points) on 16 vCPUs.", "r²SCAN single point (14 atoms, 288 k-points): 16 s on 16 vCPUs (AMD EPYC).", "Together these used 13 vCPU-minutes."]}}